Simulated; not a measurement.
{"formula": "YPd2O4", "space_group": "I4_1/a", "property": "plasma frequency and Fermi velocity", "method": {"name": "r²SCAN", "program": "The DFT code and BoltzTraP2 26.3.1", "known_error": "In our tests on 28 metals, its plasma frequencies missed the measured ones by 13% in the median and were mostly too high, most of all in the magnets Fe and FeSn, at 1.7 and 2.6 times the measured."}, "notes": ["BoltzTraP2 interpolated the bands from 1478 irreducible k-points. The sums over the Fermi surface are at 300 K, without spin–orbit coupling. The plasma frequency is Drude's, unscreened. All electrons are taken to have one mean free path λ, which isn't calculated. Correlations that make electrons heavier are left out."], "structure": {"origin_choice": 2, "cell": {"a": 5.746, "c": 10.009}, "sites": [["Y", "4a", 0, 0.25, 0.125], ["Pd", "8d", 0, 0, 0.5], ["O", "16f", 0.1557, 0.0596, 0.3229]], "relaxed_in": "r²SCAN", "starting_structure": "a calculated one from the Materials Project"}, "values": {"plasma_frequency_eV": 2.73, "rms_fermi_velocity_1e5_m_per_s": 3.47, "resistivity_times_mean_free_path_1e-16_ohm_m2": 26.9, "lowest_plasma_frequency_eV": 0.35, "highest_plasma_frequency_eV": 3.34, "resistivity_times_mean_free_path_along_best_axis_1e-16_ohm_m2": 18.2, "resistivity_times_mean_free_path_along_worst_axis_1e-16_ohm_m2": 771}, "ground_state": {"method": "r²SCAN", "program": "dft", "energy_above_hull_meV_per_atom": 0, "magnetic_order": "none"}, "notes_on_the_results": {"notes": ["The plasma frequency is 3.34 eV in the ab plane and 0.35 along c, with a root mean square of 2.73.", "The resistivity times λ is 18.2 × 10⁻¹⁶ Ω m² in the ab plane and 771 along c, with a harmonic mean of 26.9."]}, "run_times": {"this_property": ["r²SCAN single point with band energies, 8 runs (14 atoms, 256 k-points): from 10 s (bands at 67 k-points) to 27 s (bands at 739 k-points) on 16 vCPUs (AMD EPYC), summing to 1.9 min.", "BoltzTraP2, band interpolation and Boltzmann transport, 4 runs (14 atoms, 5 bands): from 4 s (67 irreducible k-points) to 11 s (1,478 irreducible k-points) on 4 vCPUs, summing to 25 s.", "Together these used 33 vCPU-minutes."]}}